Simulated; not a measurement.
{"formula": "TiCoRuZn", "space_group": "P4mm", "property": "magnetocrystalline anisotropy and orbital moments", "method": {"name": "r²SCAN with spin–orbit coupling, in the projected form, by second variation, summed by tetrahedra", "program": "dft", "known_error": "On 20 ferromagnetic metals in our tests, given their measured structures and orders, it had the measured easy direction for 16 and the anisotropy constant within a factor of two for 10, but another order can reverse its sign. r²SCAN has no unique form for spins that can tilt. On 60 random magnets with small cells, in the DFT code but with smearing, older PAW data and coarser k-meshes, the spin–orbit part in its multicollinear form, which we trust less, differed from the projected form's by a median of 21%, and had the other sign for 6. In the projected form, second variation came within 10% of self-consistent runs for 56 of the 58 of those that had both."}, "notes": ["The anisotropy is for 0 K, and includes the dipolar energy. We haven't tested the orbital moments against measurements.", "The remaining notes are on the crystal's structure and ground state.", "r²SCAN puts the magnetic metals Cr, Fe and Co too low in energy beside many of their compounds, so one that has been made can seem unstable, most of all where that element is among its competing phases.", "r²SCAN can give a metal moments that are too large, or that the real one lacks, and can choose the wrong order."], "structure": {"cell": {"a": 3.037, "c": 5.734}, "sites": [["Ti", "1a", 0, 0, 0], ["Co", "1b", 0.5, 0.5, 0.256], ["Ru", "1b", 0.5, 0.5, 0.7511], ["Zn", "1a", 0, 0, 0.486]], "relaxed_in": "r²SCAN", "starting_structure": "a calculated one from the Alexandria database"}, "values": {"anisotropy_constant_MJ_per_m3": -0.54, "anisotropy_energy_meV_per_magnetic_atom": -0.18, "easy_plane_at_right_angles_to": "c", "direction_is_clear_of_the_k_point_error": true, "orbital_moments_μB": {"spins along c": {"Ti": -0.003, "Co": 0.048, "Ru": 0.001}, "spins along a": {"Ti": -0.01, "Co": 0.059, "Ru": 0.006}}}, "ground_state": {"method": "r²SCAN", "program": "dft", "energy_above_hull_meV_per_atom": 111, "magnetic_order": "antiferromagnetic"}, "notes_on_the_results": {"notes": ["In the calculated order, spins are parallel out to 4.29 Å, and opposed in all of the Co–Co pairs at 5.73 Å and in none at 6.07 Å. The real crystal's pattern can be another.", "Spin–orbit coupling is added to the collinear state by second variation. In r²SCAN the spin moments within atomic spheres are Ti ±0.23, Co ±1.25, Ru ±0.12, Zn ±0.03 μB.", "The spins lie in the plane at right angles to c. Along c they cost 0.177 meV per magnetic atom more, so K = −0.54 MJ/m³, to within about 0.07 from the k-points and how they are summed.", "In meV per magnetic atom, the energy along a less that along c is made of −0.160 from spin–orbit coupling in second variation with smearing, −0.007 from removing the smearing and −0.010 from the dipolar fields between the atoms (without a sample's shape). Half the change in each element's spin–orbit energy is Ti +0.000, Co −0.154, Ru −0.018, Zn +0.013. That splits what two elements cause together equally between them, and would add up to the first part if second order were exact.", "Orbital moments are means over a site's atoms, projected on orthogonalised (Löwdin) atomic orbitals, in second variation, and positive where parallel to the atom's spin.", "The dipolar part is summed over the spin density of the run without spin–orbit coupling. It leaves out each atom's field on itself, taking an atom to be all the points that lie nearest to it. With touching spheres as the atoms, it would be −0.009 meV per magnetic atom, in place of −0.010.", "In its projected form, r²SCAN sees the spin density only along the direction that is being tested, so a tilt of the spins away from that direction has no exchange field.", "The finest k-mesh has 3,456 points. The directions' energies are summed on it by tetrahedra, which have no smearing but converge more slowly with the k-mesh. The density, the spin and orbital moments and the elements' shares have a Gaussian smearing of 0.1 eV. The PAW data and the cutoff, of 561 eV, are the defaults of the DFT code."]}, "run_times": {"this_property": ["r²SCAN single point (8 atoms, 432 k-points, spin-polarised): 15 s on 4 vCPUs (Intel Xeon).", "NumPy and SciPy, dipolar sum over the spin density: 2 s on 4 vCPUs (Intel Xeon).", "r²SCAN single point with force-theorem magnetic anisotropy, continued from the converged state (8 atoms, 432 k-points, 3,456-point k-mesh for the non-self-consistent bands, spin-polarised): 3.0 min on 4 vCPUs (Intel Xeon).", "Together these used 13 vCPU-minutes."]}}